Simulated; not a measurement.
{"formula": "Ba2ScInTe5", "space_group": "Cmc2_1", "property": "orbital make-up of the electronic states", "method": {"name": "r²SCAN+rVV10, with Löwdin's projections of the states", "program": "our DFT code", "known_error": "In our tests on 61 crystals, our DFT code and VASP agreed within 0.05 eV on a centre and 1 point on a share nine times in ten, but another choice of orbitals often changes a share by 10 to 60% of itself, and typically moves a centre by 0.1 eV, or by 0.3 for an early metal's d and 0.7 for a metal's p."}, "notes": ["Our DFT code projects the states on free atoms' orbitals, made orthogonal by Löwdin's method, and our own script averages over energy, so counts and shares are approximate.", "A shell's centre is the mean energy of the middle 80% of its filled states, over all its element's atoms, and its marks are the means around their 10% and 90% points. Its count includes its share of the bonds, so a formally empty shell has one too.", "Energies are from the valence-band top, and states are counted down to −17 eV. A shell may have gaps between its marks, so its centre is a mean and needn't be a level. Weight in a distant band can pull a mark far out, and the centre too.", "The shares of the highest filled and the lowest empty state are means over any states that are degenerate with them. Those within 0.3 eV can differ, since a flatter band nearby can outweigh that state.", "The rest of the states lies in shells that aren't named, such as most elements' outer s, or in no orbital, as between the atoms. Most metals' empty p shells aren't projected on, so their neighbours' counts and shares take in part of that weight.", "The empty d shell of Ba is projected on for the shares, and not for the counts.", "The d shells of Ba and Sc are wide enough to take in part of the neighbours' states, so their weight in the filled states can be too high.", "These states are calculated without spin–orbit coupling, which would split Ba 5p, In 5p and Te 5p.", "The remaining notes are on the crystal's structure and ground state.", "Without spin–orbit coupling, a narrow gap in r²SCAN+rVV10 of a compound of Sb, Te, Hg or Tl can be too wide as well as too narrow.", "With spin–orbit coupling a gap in r²SCAN+rVV10 is usually too narrow, so it needn't be nearer the real one than the gap without."], "values": {"filled_shells": {"Ba 5p": {"electrons_per_atom": 6.0, "centre_eV": -13.04, "lower_mark_eV": -13.2, "upper_mark_eV": -12.5}, "Sc 3d": {"electrons_per_atom": 1.6, "centre_eV": -1.81, "lower_mark_eV": null, "upper_mark_eV": -0.9}, "In 5s": {"electrons_per_atom": 1.1, "centre_eV": -6.11, "lower_mark_eV": -11.2, "upper_mark_eV": -3.6}, "In 5p": {"electrons_per_atom": 1.8, "centre_eV": null, "lower_mark_eV": null, "upper_mark_eV": -1.5}, "Te 5s": {"electrons_per_atom": 1.8, "centre_eV": -10.29, "lower_mark_eV": -11.5, "upper_mark_eV": -8.5}, "Te 5p": {"electrons_per_atom": 4.9, "centre_eV": -1.82, "lower_mark_eV": -3.6, "upper_mark_eV": -0.6}}, "shares_within_0.3_eV_of_the_valence_band_top_percent": {"Te 5p": 89, "Ba 5d": 4, "Sc 3d": 3, "In 5p": 1, "Te 5s": 1, "the rest": 2}, "shares_within_0.3_eV_of_the_conduction_band_bottom_percent": {"Sc 3d": 37, "Te 5p": 18, "In 5s": 17, "Ba 5d": 15, "In 5p": 3, "Te 5s": 3, "the rest": 7}, "shares_of_the_highest_filled_state_percent": {"Te 5p": 93, "Sc 3d": 2, "Ba 5d": 1, "In 5p": 1, "the rest": 2}, "shares_of_the_lowest_empty_state_percent": {"In 5s": 37, "Te 5p": 30, "Te 5s": 9, "Ba 5d": 9, "In 5p": 6, "Sc 3d": 3, "the rest": 5}}, "structure": {"cell": {"a": 4.477, "b": 20.053, "c": 14.099}, "sites": [["Ba", "4a", 0, 0.1203, 0], ["Ba", "4a", 0, 0.1328, 0.3715], ["Sc", "4a", 0, 0.2104, 0.6654], ["In", "4a", 0, 0.443, 0.2494], ["Te", "4a", 0, 0.0533, 0.6306], ["Te", "4a", 0, 0.2915, 0.031], ["Te", "4a", 0, 0.3071, 0.3124], ["Te", "4a", 0, 0.3516, 0.6831], ["Te", "4a", 0, 0.4955, 0.9216]], "relaxed_in": "r²SCAN+rVV10", "starting_structure": "a calculated one from the Alexandria database"}, "ground_state": {"method": "r²SCAN+rVV10", "program": "our DFT code", "energy_above_hull_meV_per_atom": 5, "magnetic_order": "none"}, "notes_on_the_results": {"notes": ["Part of In 5p lies far down, among the s bands, which pull its lower mark down to −10.8 eV, and can pull its centre too, which comes out at −4.67 eV, so neither is given as a value.", "Part of Sc 3d lies far down, among the s bands, which pull its lower mark down to −6.1 eV, so that isn't given as a value.", "The highest energy at which Ba 5p holds most of the states is −12.79 eV, and the next band begins 1.15 eV above that."]}, "run_times": {"this_property": ["Our DFT code, r²SCAN+rVV10 single point with density of states, 2 runs (18 atoms, 108 k-points, 676-point k-mesh for the density of states): 4.3 to 4.9 min each on 16 vCPUs (AMD EPYC).", "Of these, the runs added for the analysis of the shells (methods run: r²SCAN+rVV10) used 68 vCPU-minutes.", "Of these, the runs added for the analysis of the band edges (methods run: r²SCAN+rVV10) used 78 vCPU-minutes.", "A calculation may also rest on runs that weren't added for it."]}}